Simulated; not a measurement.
{"formula": "TeSe2", "space_group": "P1", "property": "electric field gradients and quadrupole couplings", "method": {"name": "r²SCAN+rVV10", "program": "dft", "known_error": "In our tests on 74 crystals, 83 quadrupole couplings of various elements lay typically 10% from the measured ones, and within 25% four times in five, though small ones can be far off."}, "notes": ["The gradients are for atoms at rest. Vzz is the tensor's principal value of largest size. A site's number counts its element's sites in the structure's order.", "Spin–orbit coupling is left out, which can move the gradients at and beside Te. In our tests it moved some heavy elements' by next to nothing, and Bi's in Bi₂Se₃ by over half.", "The remaining notes are on the crystal's structure and ground state.", "Without spin–orbit coupling, a narrow gap in r²SCAN+rVV10 of a compound of Sb, Te, Hg or Tl can be too wide as well as too narrow."], "caution": "The crystal's structure or ground state is in some doubt; see the notes after the results.", "structure": {"cell": {"a": 4.127, "b": 5.025, "c": 8.84, "alpha": 91.58, "beta": 91.3, "gamma": 90.01}, "sites": [["Te", "1a", 0, 0, 0], ["Te", "1a", 0.487, 0.6431, 0.12], ["Se", "1a", 0.4693, 0.1086, 0.4154], ["Se", "1a", 0.4838, 0.7891, 0.6095], ["Se", "1a", 0.4673, 0.3348, 0.8845], ["Se", "1a", 0.8313, 0.4504, 0.5115]], "relaxed_in": "r²SCAN+rVV10", "starting_structure": "a calculated one from the Alexandria database"}, "values": {"sites": {"Te1": {"Vzz_1e21_V_per_m2": -103, "asymmetry": 0.05}, "Te2": {"Vzz_1e21_V_per_m2": 52.3, "asymmetry": 0.45}, "Se1": {"Vzz_1e21_V_per_m2": -50.4, "asymmetry": 0.43, "Vzz_axis": "at 89° to its shortest bond (to Se)"}, "Se2": {"Vzz_1e21_V_per_m2": -53.0, "asymmetry": 0.44, "Vzz_axis": "at 88° to its shortest bond (to Se)"}, "Se3": {"Vzz_1e21_V_per_m2": 30.7, "asymmetry": 0.47, "Vzz_axis": "towards a neighbouring Te"}, "Se4": {"Vzz_1e21_V_per_m2": -63.9, "asymmetry": 0.26, "Vzz_axis": "at 89° to its shortest bond (to Se)"}}}, "ground_state": {"method": "r²SCAN+rVV10", "program": "dft", "energy_above_hull_meV_per_atom": 36, "magnetic_order": "none"}, "notes_on_the_results": {"notes": ["By Löwdin's projections, Se1's p orbital along the axis of Vzz holds 1.78 electrons, and the two across it 1.16 each on average; Se2's p orbital along the axis of Vzz holds 1.78 electrons, and the two across it 1.14 each on average; Se4's p orbital along the axis of Vzz holds 1.84 electrons, and the two across it 1.08 each on average. These counts move charge from anions to cations, so they compare only between sites with like neighbours, and to about 0.03 electron. In our tests such counts followed large changes of a gradient, but not always those of about 10%.", "The remaining notes are on the crystal's structure and ground state.", "The crystal's relaxation moved far from the starting structure.", "The crystal lies 36 meV per atom above another structure of this formula, one from the Materials Project in space group C2, whose strongest bonds, judged by their lengths, form chains."]}, "run_times": {"this_property": ["r²SCAN+rVV10 single point with electric field gradients (6 atoms, 210 k-points): 13 s on 16 vCPUs (AMD EPYC).", "r²SCAN+rVV10 single point (6 atoms, 210 k-points): 19 s on 16 vCPUs (AMD EPYC).", "Together these used 8.5 vCPU-minutes."]}}